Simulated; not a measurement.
{"formula": "Rb3LiPu2O6", "space_group": "C2/m", "property": "refractive index and optical absorption", "method": {"name": "r²SCAN by independent particles, moved to HSE06's gap, without excitons, local fields, phonons or spin–orbit coupling", "program": "dft", "known_error": "We have no test on magnets, and in our tests on 54 other crystals with direct gaps over 1.2 eV, it missed the refractive index measured below the gap by 3% on average."}, "notes": ["Spin–orbit coupling, which is left out, splits a partly filled f shell, and may change the gap and this spectrum markedly.", "The onsets share the error of HSE06's gap. We have no test on such magnets, and in our tests on four magnetic dioxides of actinides HSE06 missed the measured gap by 0.3 eV on average.", "Coordinates of k are in the reciprocal axes of the conventional cell.", "The remaining notes are on the crystal's structure and ground state.", "A partly filled 5f shell has several states in r²SCAN, and a calculation can end in one that is up to 0.1 eV per atom above the lowest, with another gap and another ranking of the magnetic orders.", "r²SCAN puts the filled 5f levels of plutonium too high and the empty ones too low, so the real gap may be much wider than r²SCAN's, as it was by 1.5 to 2 eV in our tests of three dioxides.", "r²SCAN can choose the wrong magnetic order, or give one to a crystal that really has none."], "caution": "Some of these results are doubtful; see the notes after them.", "values": {"refractive_index_at_long_wavelengths": 1.92, "electronic_permittivity": 3.69, "refractive_index_at_589_nm": 2.0, "refractive_index_at_589_nm_by_polarisation": {"nearly perpendicular to the ab plane": 1.82, "at 5° from a": 2.07, "along b": 2.08}, "birefringence_at_long_wavelengths": 0.184, "birefringence_at_589_nm": 0.259, "abbe_number": 12, "onset_of_direct_absorption_at_1_per_μm_eV": 2.94, "onset_above_band_gap_eV": 0.31, "onset_of_direct_absorption_at_10_per_μm_eV": 3.13, "direct_absorption_at_589_nm_per_μm": 0, "efficiency_of_an_ideal_solar_cell_0.5_μm_thick_by_direct_absorption_percent": 5.3}, "structure": {"cell": {"a": 5.977, "b": 10.633, "c": 6.737, "beta": 106.69}, "sites": [["Rb", "2a", 0, 0, 0], ["Rb", "4g", 0, 0.3444, 0], ["Li", "2d", 0, 0.5, 0.5], ["Pu", "4h", 0, 0.1657, 0.5], ["O", "4i", 0.2033, 0, 0.6722], ["O", "8j", 0.2433, 0.3171, 0.683]], "relaxed_in": "r²SCAN", "starting_structure": "a calculated one from the Alexandria database"}, "ground_state": {"method": "r²SCAN", "program": "dft", "energy_above_hull_meV_per_atom": 43, "magnetic_order": "ferromagnetic", "kind_of_order_is_decided_in_this_method": false}, "notes_on_the_results": {"notes": ["Every transition is moved up by 2.00 eV, which makes the least direct gap 2.80 eV, as in HSE06. The band gap in HSE06 is 2.63 eV, and without phonons nothing is absorbed between the two.", "The transition across r²SCAN's least direct gap, at the zone-boundary point k = (0, 1, 0), is forbidden or nearly so: its Kane energy 2|p|²/m is under 0.01 eV. No transition at that point up to 3.0 eV higher has a mean Kane energy of 1 eV.", "Some polarisation reaches 1 per μm at 2.84 eV, and at 3.62 eV all of them do, a spread of 0.78 eV. The first polarisation lies along b and the last at 27° from c, 90° apart.", "Up to 10 eV, the mean ε₂, smoothed by 0.1 eV, has peaks of 2.0 at 3.3 eV, 1.6 at 4.0 eV and 3.5 at 7.7 eV.", "Sunlight (AM1.5G) offers 4.7 mA/cm² above the band gap of 2.63 eV, of which a film 500 nm thick on a mirror, with no reflection at its front, absorbs 2.5 by direct transitions. With only the radiative loss of a perfect absorber with that gap, a film's efficiency would be 5.3%. That is as uncertain as the absorption near the edge.", "The shift exceeds the gap that it corrects, so the strength of the absorption near the edge is uncertain. Where that absorption is strong, the index is uncertain too, even at long wavelengths. In a magnet one shift for all transitions is crude, and those within an ion's own shell, which colour many such crystals, are missing. With Pu, spin–orbit coupling could lower the edge by anything from almost nothing to about 1.2 eV, and no value from this spectrum is corrected for that. If p, d or f levels of Pu form a band edge, spin–orbit coupling mixes them, which can brighten a weak or forbidden transition, though not one that parity forbids, and can shrink the spread between polarisations. r²SCAN misplaces the f levels of Pu, so the transitions from or to them are unreliable.", "The remaining notes are on the crystal's structure and ground state.", "The ground state's moments on plutonium are the spins alone, without the orbital moments that spin–orbit coupling brings. The real moments on plutonium, and their order, may be quite different, or they may vanish.", "The magnetic order is undecided, since the lowest states are too close to rank with confidence."]}, "run_times": {"this_property": ["HSE06 single point with band energies, 2 runs (12 atoms, 36 k-points, bands at 5 k-points, spin-polarised): 2.9 to 4.8 min each on 16 vCPUs (Intel Xeon).", "PBEsol+U single point, 2 runs (12 atoms, 18 k-points, spin-polarised): 13 to 17 s each on 4 vCPUs (Intel Xeon).", "PBEsol+U search for the lowest filling of the orbitals (12 atoms, 18 k-points, spin-polarised, light settings): 92 s on 4 vCPUs (Intel Xeon).", "r²SCAN single point with independent-particle optics, 2 runs (12 atoms, 240 k-points, spin-polarised): 87 s (1 k-point for the optics, 41 empty bands) and 8.4 min (66 empty bands, k·p interpolation between the k-points) on 16 vCPUs (Intel Xeon).", "Together these used 4.8 vCPU-hours."]}}